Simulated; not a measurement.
{"formula": "Pd6Ag5Sb", "space_group": "Immm", "property": "Bader charges", "method": {"name": "r²SCAN, with Bader's analysis of the density", "program": "our DFT code", "known_error": "In our tests on over 100 crystals, our DFT code's and VASP's mean charges of an element differed by 0.01 e in the median, and by about 0.3 e at most, in perchlorates, where our DFT code's match a calculation with all the electrons."}, "notes": ["A Bader charge is not an oxidation state: in a salt it's usually smaller, and in an alloy it also counts how the atoms share the space.", "Our own script averages the atoms' charges, and gives any maximum of the density on a bond between two like atoms of a non-metal or metalloid to those atoms.", "Electrons between the atoms, as in an electride, count as an atom's unless the density has a maximum there.", "The values leave out spin–orbit coupling."], "structure": {"cell": {"a": 4.306, "b": 7.183, "c": 12.705}, "sites": [["Pd", "4g", 0, 0.2744, 0], ["Pd", "8l", 0, 0.2357, 0.3393], ["Ag", "2b", 0, 0.5, 0.5], ["Ag", "4i", 0, 0, 0.1594], ["Ag", "4j", 0.5, 0, 0.3142], ["Sb", "2c", 0.5, 0.5, 0]], "relaxed_in": "r²SCAN", "starting_structure": "a calculated one from the Alexandria database"}, "values": {"mean_charges_e": {"Pd": -0.2, "Ag": 0.1, "Sb": 0.69}, "mean_basin_volumes_Å3": {"Pd": 16.7, "Ag": 16.0, "Sb": 16.4}}, "ground_state": {"method": "r²SCAN", "program": "our DFT code", "energy_above_hull_meV_per_atom": 0, "magnetic_order": "none"}, "run_times": {"this_property": ["Our DFT code, r²SCAN single point with Bader charges (12 atoms, 480 k-points): 10 s on 16 vCPUs (AMD EPYC)."]}}